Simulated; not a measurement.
{"formula": "Fe2RuGa", "space_group": "P4/mmm", "property": "optical response and colour of a metal", "method": {"name": "r²SCAN", "program": "dft", "known_error": "In our tests on 21 metals, its reflectance near 633 nm missed the measured one by 4 percentage points in the median, but by 19 to 28 in copper, TiN and AuAl₂, and in an earlier test by 38 in VN."}, "notes": ["The spectrum is that of independent particles, without local fields or spin–orbit coupling. The free electrons' damping isn't calculated, but taken as 0.1 eV. The transitions between bands are smeared by 0.1 eV, and their lifetimes, which would smooth peaks and dips, are left out.", "A reflectance is a flat surface's at normal incidence, and the colour is that of its mirror reflection in daylight. They and ε are means over polarisations. The film is free-standing and has that mean ε, and the sunlight is AM1.5G. The sphere is far smaller than the wavelength, and a value for a range is a mean over photon energy.", "These are the figures of the magnetic order that is given, and can change much with that order. The plasma energy and colour can be far off if the moments are false.", "The lowest plasmon is taken as the first energy at which ε₁ rises through zero with an ε₂ under 2, or under 5 if that zero is sharp. The strongest peak of energy loss can lie far higher. Over 8 eV ε₁ often grazes zero, so the plasmon can be many eV wide, and another zero could have counted. Its energy hasn't been tested against measurement.", "The remaining notes are on the crystal's structure and ground state.", "r²SCAN puts the magnetic metals Cr, Fe and Co too low in energy beside many of their compounds, so one that has been made can seem unstable, most of all where that element is among its competing phases.", "r²SCAN can give a metal moments that are too large, or that the real one lacks, and can choose the wrong order."], "caution": "The crystal's structure or ground state is in some doubt; see the notes after the results.", "values": {"unscreened_plasma_energy_of_free_electrons_eV": 4.69, "least_unscreened_plasma_energy_over_polarisations_eV": 4.07, "polarisation_of_plasmon_and_onset": "across c", "lowest_plasmon_eV": 18.42, "interband_onset_eV": null, "reflectance_percent": {"450 nm": 53, "550 nm": 60, "633 nm": 61, "650 nm": 61}, "permittivity_at_633_nm": {"ε1": -4.0, "ε2": 26}, "interband_ε2": {"0.5 eV": 57, "0.75 eV": 43, "1 eV": 37, "1.25 eV": 34, "1.5 eV": 32, "2 eV": 26, "3 eV": 14, "5 eV": 7.2}, "plasmonic_quality_−ε1/ε2_at_633_nm": 0.15, "colour_CIELAB": {"L*": 82, "a*": -1, "b*": 6, "C*": 7}, "sunlight_absorbed_by_an_opaque_piece_percent": 38, "daylight_through_a_10_nm_film_percent": 20, "width_of_hyperbolic_range_eV": 0.0, "absorption_of_a_small_sphere_in_water_um2_per_um3": {"400 to 700 nm": 15, "700 to 1350 nm": 4.1}, "mean_interband_ε2_from_800_to_2500_nm": 39}, "structure": {"cell": {"a": 3.646, "c": 3.917}, "sites": [["Fe", "2e", 0, 0.5, 0.5], ["Ru", "1a", 0, 0, 0], ["Ga", "1c", 0.5, 0.5, 0]], "relaxed_in": "r²SCAN", "starting_structure": "a calculated one from the Alexandria database"}, "ground_state": {"method": "r²SCAN", "program": "dft", "energy_above_hull_meV_per_atom": 46, "magnetic_order": "ferromagnetic"}, "notes_on_the_results": {"notes": ["The free electrons' plasma energy is 4.69 eV (5.0 across c and 4.1 along c). The plasmon is given for light polarised across c, where the crystal conducts best. With the transitions between bands, the lowest plasmon lies at 18.42 eV, where that polarisation's ε₁ rises through zero and ε₂, with the free electrons' part, is 1.0.", "For light polarised across c, the ε₂ of the transitions between bands is already over 1 at 0.3 eV, the lowest energy that is looked at, so no onset is given. A clear window, in which it stays under 1 just above the plasmon, is looked for only where the plasmon lies under 5 eV.", "At 633 nm, depending on the polarisation, it reflects 60% across c and 63% along c, a contrast of 3 points.", "The absorption of a small sphere of it in water has no strong, clear peak between 0.5 and 5 eV, but rises to 68 μm² per μm³ by 5 eV. The sphere's plasmon needs ε₁ near −3.5 and a small ε₂.", "From 5.60 eV to 7.29 eV, ε₁ is negative for one polarisation and positive for another, and that is the widest of several such stretches. But to count as hyperbolic it has to be larger in size than ε₂ in both, and no such range is 0.05 eV wide. Within that stretch it comes nearest at 6.30 eV, where ε is −1.5 + 6.0i across c and 1.6 + 6.1i along c.", "The remaining notes are on the crystal's structure and ground state.", "The ground state leaves out spin–orbit coupling, which is strong on Ru, and can change or remove the moments, and with them the order and any gap."]}, "run_times": {"this_property": ["r²SCAN single point with independent-particle optics (4 atoms, 3,888 k-points, 972-point k-mesh for the optics, 69 bands, k·p interpolation between the k-points, spin-polarised): 2.6 min on 4 vCPUs (Intel Xeon)."]}}